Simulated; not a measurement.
{"formula": "LiSn2F5", "space_group": "Cc", "property": "band gap", "method": {"name": "HSE06, without phonons or spin–orbit coupling, but for the values that name the coupling", "program": "dft"}, "notes": ["HSE06's band edges were sought on its k-mesh, at points where the ground state's bands lie at or near their edges, and where its own levels pointed to a narrower gap. So a place that symmetry doesn't fix is usually taken from those bands, and is only rough.", "The change that spin–orbit coupling makes to the gap is from HSE06 made self-consistent with it.", "Coordinates of k are in the reciprocal axes of the conventional cell."], "values": {"band_gap_eV": 4.19, "gap_type": "indirect", "valence_top_at": "near k = (0.04, 0, −0.25)", "conduction_bottom_at": "near k = (1, 0.35, 0)", "least_direct_gap_eV": 4.64, "least_direct_gap_at": "near k = (0.87, 0.37, 0.08)", "band_gap_with_spin_orbit_eV": 4.16, "least_direct_gap_with_spin_orbit_eV": 4.59}, "structure": {"cell": {"a": 13.153, "b": 5.299, "c": 8.333, "beta": 124.84}, "sites": [["Li", "4a", 0, 0.0082, 0], ["Sn", "4a", 0.1216, 0.4632, 0.4224], ["Sn", "4a", 0.3196, 0.0052, 0.3904], ["F", "4a", 0.0121, 0.1856, 0.2167], ["F", "4a", 0.0507, 0.34, 0.5946], ["F", "4a", 0.1752, 0.0508, 0.0885], ["F", "4a", 0.3338, 0.3638, 0.8275], ["F", "4a", 0.4447, 0.1614, 0.318]], "relaxed_in": "r²SCAN", "starting_structure": "a calculated one from the Alexandria database"}, "ground_state": {"method": "r²SCAN", "program": "dft", "energy_above_hull_meV_per_atom": 59, "band_gap_eV": 3.57, "band_gap_with_spin_orbit_eV": 3.53, "magnetic_order": "none"}, "notes_on_the_results": {"notes": ["The remaining notes are on the crystal's structure and ground state.", "Another structure of this formula, one built by analogy with a form of NaSn₂F₅, in space group P4_2bc, lies 53 meV per atom below the crystal."], "on_the_method": {"known_error": "In our tests on ten ionic halides to which it gave 4 to 6 eV, HSE06 was 1.1 to 2.6 eV narrower than the measured band gap."}}, "run_times": {"this_property": ["HSE06 single point with band energies, 2 runs (16 atoms): 17 s (30 k-points, bands at 6 k-points) and 24 s (24 k-points, bands at 3 k-points) on 16 vCPUs (AMD EPYC).", "HSE06+SOC single point with band energies (16 atoms, 24 k-points, bands at 3 k-points): 2.3 min on 16 vCPUs (AMD EPYC).", "Together these used 47 vCPU-minutes."]}}